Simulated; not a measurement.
{"formula": "C6H12N4OS", "space_group": "P-1", "property": "band gap under pressure", "method": {"name": "r²SCAN+rVV10, from cells of slightly less and more volume with the shape and atoms relaxed, at 0 K", "program": "dft", "known_error": "In our tests of r²SCAN on nine mostly stiff crystals without moments, the gap's dE/d ln V was on average 1.0 eV from the measured one and its dE/dP 7 meV per GPa, though a soft crystal's error per GPa can be many times that."}, "notes": ["Its molecules, chains or layers are only weakly bound to one another, so the modulus, and any slope per GPa, is rough.", "The remaining notes are on the crystal's structure and ground state.", "In a crystal of molecules, the gap in r²SCAN+rVV10 was typically 35 to 45% narrower than by G₀W₀ in our tests."], "caution": "Some of these results are doubtful; see the notes after them.", "values": {"gap_slope_with_pressure_meV_per_GPa": -82.0, "gap_slope_with_log_volume_eV": 1.16, "least_direct_gap_slope_with_log_volume_eV": 0.98, "hydrostatic_bulk_modulus_GPa": 14.2}, "structure": {"cell": {"a": 5.437, "b": 8.379, "c": 9.514, "alpha": 79.09, "beta": 88.83, "gamma": 86.23}, "sites": [["C", "2i", 0.0236, 0.405, 0.16], ["C", "2i", 0.0459, 0.0404, 0.8062], ["C", "2i", 0.1059, 0.8271, 0.2857], ["C", "2i", 0.1896, 0.2287, 0.3785], ["C", "2i", 0.3215, 0.7495, 0.2254], ["C", "2i", 0.4915, 0.6285, 0.3178], ["H", "2i", 0.003, 0.311, 0.0962], ["H", "2i", 0.0602, 1.0134, 0.1012], ["H", "2i", 0.1045, 0.9454, 0.7465], ["H", "2i", 0.1318, 0.6436, 0.6297], ["H", "2i", 0.1307, 0.5046, 0.8621], ["H", "2i", 0.195, 0.4635, 0.1286], ["H", "2i", 0.2117, 0.0854, 0.8447], ["H", "2i", 0.2687, 0.0834, 0.5724], ["H", "2i", 0.3176, 0.3457, 0.7101], ["H", "2i", 0.4673, 0.5053, 0.2994], ["H", "2i", 0.4578, 0.6317, 0.4301], ["H", "2i", 0.4472, 0.2505, 0.0643], ["O", "2i", 0.4486, 0.2925, 0.9602], ["N", "2i", 0.0212, 0.3374, 0.3115], ["N", "2i", 0.0596, 0.7707, 0.4192], ["N", "2i", 0.1423, 0.1677, 0.5189], ["N", "2i", 0.3489, 0.7905, 0.0883], ["S", "2i", 0.4517, 0.165, 0.3014]], "relaxed_in": "r²SCAN+rVV10", "starting_structure": "a measured one from the Crystallography Open Database"}, "ground_state": {"method": "r²SCAN+rVV10", "program": "dft", "energy_above_hull_meV_per_atom": 252, "band_gap_eV": 2.82, "magnetic_order": "none"}, "notes_on_the_results": {"notes": ["With 2% less and more volume (steps of 0.02 in ln V), and the shape and atoms relaxed, the pressure changes by +0.31 and −0.26 GPa, which is a bulk modulus of 14.2 GPa. Each 1% of volume changes a by 0.34%, b by 0.51% and c by 0.19%, and the angles too.", "The r²SCAN+rVV10 gap changes by −24 meV when squeezed and by +22 meV when stretched, so dE/d ln V is 1.16 eV and dE/dP is −82.0 meV per GPa.", "The least direct gap changes by −21 meV when squeezed and by +19 meV when stretched, so its dE/d ln V is 0.98 eV and its dE/dP is −69.3 meV per GPa.", "A slope of under 1 eV in the volume is within the method's error, so even its sign is unsure."]}, "run_times": {"this_property": ["r²SCAN+rVV10 relaxation in a fixed cell, 11 runs (48 atoms, 96 k-points): from 21 s (1 step) to 1.9 min (8 steps) on 16 vCPUs, summing to 8.8 min.", "r²SCAN+rVV10 single point with band energies, 3 runs (48 atoms, 24 k-points, bands at 45 k-points): 9 to 26 s each on 16 vCPUs, summing to 44 s.", "Together these used 2.5 vCPU-hours."]}}